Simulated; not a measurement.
{"material": "Im-3m V(110) on Immm CsS(101)", "family": "metals on semiconductors and insulators", "design": {"substrate": "CsS", "film": "V", "fit": 1}, "method": "One abrupt interface between two stoichiometric slabs in vacuum, at 0 K, with the film strained to the substrate. Indices are on the axes of each space group's standard setting. Each crystal was relaxed beforehand in r²SCAN+rVV10 in VASP. The learned potential PET-MAD ranked its faces and endings, and with D3 chose the arrangement, and but for magnetic metals and some other magnets set the film's thinning and inner displacements and each slab's far face, which DFT holds as they are. r²SCAN+rVV10 in our DFT code (PAW, 480 eV, dipole correction) relaxed up to 6 Å on each side of the interface, and the same atoms of each slab alone, for up to three pairs of endings. The values are those of the pair with the highest work of separation less the cost of its two cuts, which is the potential's less what the bare slabs gain in DFT. Band edges are those of the unstrained bulk crystals in HSE06, plus any spin–orbit shift from r²SCAN in VASP, lined up by the atoms' potentials in each slab's middle, and followed to the interface along any field there.", "check_against_measurements": {"summary": "The barriers were compared with published measurements on 249 pairs, whatever face was measured and with a pair's two barriers related by its measured gap, and were 0.45 eV off for electrons and 0.53 for holes (root mean square), with the largest misses on wide gaps. Their differences between two substrates under one metal beat predicting none, though for electrons only narrowly without the gaps of over 5 eV, but those between two metals on one substrate didn't: they were 0.44 eV off against 0.38, though 70% of those measured at 0.2 eV or more had the right sign. The works were compared with those of 62 pairs, mostly from liquid drops on ceramics or glass and then raised by 28% (the median by which the solid metals' calculated surface energies exceed their liquids' measured surface tensions), and were 0.76 J/m² too high on average, most of all on nitrides, SiC and diamond, and their differences were worse than predicting none (1.04 against 0.54 J/m²). The dipole is unchecked. Where two metals' barriers were calculated to differ by 0.65 eV or more, the measured difference was typically a third of that, so a ranking of metals is the calculation's, and may not hold in real contacts. The 25 electron barriers that were calculated at 0.6 eV or less, with 1.5 eV or more for holes, were 0.5 eV too low on average. About a fifth of the library was added after this comparison: most of its magnets, ordered alloys and semimetals, every crystal of over 24 atoms, and those with Pr, Nd or a noble gas. Eleven electron barriers with those metals, seven of them Cr's, were then 0.77 eV off, or 0.43 without Cr on BN, which was 2.2 eV too low. Three more were stopped unfinished.", "properties": {"electron barrier": {"bar": "missed, with an error in a change of substrate of 0.63 eV, against a bar of 0.40 and 1.31 for predicting no change", "least_change_taken_as_resolved": "0.65 eV"}, "hole barrier": {"bar": "missed, with an error in a change of substrate of 0.80 eV, against a bar of 0.40 and 1.71 for predicting no change", "least_change_taken_as_resolved": "0.8 eV"}}, "failed": {"a barrier's change between two metals on one substrate": "an error of 0.44 eV, against a bar of 0.40 and 0.38 for predicting no change", "work of separation": "an error in a change of 1.04 J/m², against a bar of 0.45 and 0.54 for predicting no change"}}, "known_limit": "Against measurements of liquid metals on crystals with a gap, this method's works of separation did worse than predicting no change. They are those of ideal, clean faces, and can be many times the measured ones, above all on diamond, SiC and nitrides. Our DFT code often warns that a k-mesh, which is shifted off Γ, lacks the crystal's symmetry. For 107 bulk crystals with that warning, the HSE06 gaps were within 0.1 eV of VASP's. Its effect on the slabs is untested.", "warnings": ["V is taken to have no magnetic order, and so has no spin here, whether or not r²SCAN would give it a moment.", "Nothing tests how far the two crystals would react in time, or whether this interface could be grown. Other faces, endings or oxygen contents can give very different values."], "caution": "Some of these results are doubtful; see the notes after them.", "substrate": {"formula": "CsS", "space_group": "Immm", "lattice_lengths_A": [5.132, 7.331, 8.886], "face": "(101)", "cells_in_the_ending": 1, "outer_planes_before_relaxing": "Cs, S₂ at 1.2 Å, Cs at 2.4 Å", "on_the_relaxed_bare_face": "each element's outermost atom lies at a depth of 0.0 Å for Cs and 1.1 Å for S", "hse06_gap_eV": 2.7, "r2scan_rvv10_gap_without_spin_orbit_coupling_eV": 1.91, "spin_orbit_coupling_included": true, "bare_ionisation_energy_eV": 3.15, "bare_electron_affinity_eV": 0.44}, "film": {"formula": "V", "space_group": "Im-3m", "lattice_lengths_A": [2.979, 2.979, 2.979], "face": "(110)", "cells_in_the_ending": 1, "outer_planes_before_relaxing": "V, V at 2.1 Å", "note": "The lattice lengths are the unstrained crystal's, and the bare levels the strained film's.", "bare_work_function_eV": 4.98}, "fit": "12 cells of V(110) on 2 of CsS(101), with [1-12] along [010], in 75.2 Å² and 112 atoms; the film is strained by +0.5% and −0.6% in the plane and +0.1% along its normal", "values": {"electron_barrier_eV": 0.28, "hole_barrier_eV": 2.43, "work_of_separation_J_per_m2": 2.67, "shortest_distance_across_A": 2.3, "interface_dipole_eV": 4.26}, "standard_errors": {"electron_barrier_eV": 0.2, "hole_barrier_eV": 0.2, "interface_dipole_eV": 0.2}, "definitions": {"electron_barrier_eV": "The substrate's conduction edge less the Fermi level.", "hole_barrier_eV": "The Fermi level less the substrate's valence edge.", "work_of_separation_J_per_m2": "The energy to part the interface into two relaxed slabs, with the film still strained.", "shortest_distance_across_A": "The shortest distance between an atom of the substrate and one of the film.", "interface_dipole_eV": "How far joining raises the film's levels against the substrate's, from where a common vacuum level puts them.", "standard_errors": "Rough allowances for tied endings, a field in a slab, charge in r²SCAN's bands or a semimetal's gap on the k-mesh. They aren't statistical, and leave out the method's own error."}, "search": ["the learned potential PET-MAD, with D3's dispersion, relaxed 32 placings, and has a work of separation of 2.88 J/m² for this one", "CsS ends, before relaxing and in one cell of its face, in Cs, S₂ at 1.2 Å, Cs at 2.4 Å"], "other_endings": [], "bonding": "shortest distance across 2.30 Å (V–S, the film's atom first); contacts within 1.17 times their covalent radii and 0.7 Å of both atoms' shortest: V–S 19.9 per nm² at 2.30–2.81 Å", "structure": {"cell_A": [[4.262, 5.965, 0.0], [-8.349, 5.965, 0.0], [0.0, 0.0, 44.8]], "symbols": "Cs S S Cs Cs S S Cs Cs S S Cs Cs S S Cs Cs S S Cs Cs S S Cs Cs S S Cs Cs S S Cs Cs S S Cs Cs S S Cs V V V V V V V V V V V V V V V V V V V V V V V V V V V V V V V V V V V V V V V V V V V V V V V V V V V V V V V V V V V V V V V V V V V V V V V V", "substrate_atoms": 40, "positions_from_the_learned_potential_A": [[-0.37, 4.77, 6.6], [1.47, 2.15, 7.72], [2.7, 3.87, 7.71], [-3.74, 7.18, 8.87], [1.7, 3.3, 10.97], [-4.75, 6.6, 12.15], [-3.52, 8.32, 12.15], [-1.62, 5.66, 13.33], [-4.56, 7.77, 15.42], [3.65, 5.11, 16.59], [0.61, 0.86, 16.59], [0.47, 4.17, 17.77], [-2.48, 6.27, 19.86], [-0.57, 3.62, 21.04], [0.65, 5.33, 21.04], [-5.86, 8.66, 22.15], [0.05, 5.31, 24.28], [-6.43, 6.77, 26.16], [2.54, 4.1, 26.01], [-3.56, 6.44, 24.63], [-6.67, 4.77, 6.6], [-0.58, 8.12, 7.72], [-3.6, 3.87, 7.71], [-1.7, 1.22, 8.87], [-4.61, 3.3, 10.97], [1.56, 6.6, 12.15], [-1.48, 2.35, 12.15], [-3.66, 11.62, 13.33], [1.74, 7.77, 15.42], [-2.66, 5.11, 16.59], [-1.43, 6.82, 16.59], [-5.83, 4.17, 17.77], [3.83, 6.27, 19.86], [-2.61, 9.58, 21.04], [-5.65, 5.33, 21.04], [-3.78, 2.76, 22.15], [-2.73, 10.16, 24.35], [-0.69, 8.16, 25.96], [-2.09, 3.91, 26.21], [-0.93, 1.34, 24.55], [2.09, 6.86, 38.2], [2.07, 5.37, 36.23], [2.09, 6.87, 34.09], [2.07, 5.37, 32.01], [2.09, 6.87, 29.94], [2.1, 5.5, 27.82], [0.0, 8.35, 38.2], [-0.01, 6.86, 36.23], [-0.0, 8.36, 34.09], [-0.01, 6.87, 31.99], [-0.01, 8.36, 29.84], [-0.01, 6.84, 27.8], [-2.14, 3.88, 38.2], [-2.16, 2.39, 36.23], [-2.15, 3.89, 34.09], [-2.16, 2.41, 32.0], [-2.16, 3.88, 29.88], [-2.12, 2.3, 27.89], [-0.03, 5.37, 38.2], [-0.04, 3.88, 36.23], [-0.03, 5.38, 34.09], [-0.04, 3.88, 31.99], [-0.03, 5.37, 29.88], [-0.04, 3.98, 27.79], [-2.08, 9.84, 38.2], [-2.1, 8.35, 36.23], [-2.09, 9.85, 34.09], [-2.11, 8.36, 32.0], [-2.1, 9.82, 29.91], [-2.16, 8.33, 27.81], [-4.23, 5.37, 38.2], [-4.25, 3.88, 36.23], [-4.23, 5.38, 34.09], [-4.25, 3.88, 31.99], [-4.24, 5.35, 29.88], [-4.25, 3.83, 27.69], [-2.11, 6.86, 38.2], [-2.13, 5.37, 36.23], [-2.12, 6.87, 34.09], [-2.14, 5.37, 32.01], [-2.12, 6.88, 29.93], [-2.16, 5.44, 27.94], [-4.17, 11.34, 38.2], [-4.19, 9.85, 36.23], [-4.18, 11.34, 34.09], [-4.2, 9.85, 31.99], [-4.17, 11.34, 29.91], [-4.2, 9.83, 27.83], [-6.32, 6.86, 38.2], [-6.33, 5.37, 36.23], [-6.32, 6.87, 34.09], [-6.33, 5.38, 32.02], [-6.32, 6.86, 29.91], [-6.31, 5.24, 27.88], [-4.2, 8.35, 38.2], [-4.22, 6.86, 36.23], [-4.21, 8.36, 34.09], [-4.23, 6.87, 32.0], [-4.22, 8.35, 29.88], [-4.3, 6.87, 27.92], [-0.06, 2.39, 38.2], [-0.07, 0.9, 36.23], [-0.06, 2.4, 34.09], [-0.07, 0.91, 32.0], [-0.04, 2.42, 29.87], [0.02, 0.91, 27.92], [2.06, 3.88, 38.2], [-6.3, 8.35, 36.23], [2.06, 3.89, 34.09], [-6.31, 8.36, 32.0], [2.07, 3.91, 29.87], [-6.31, 8.45, 27.74]], "relaxed_positions_A": [[-0.37, 4.77, 6.6], [1.47, 2.15, 7.72], [2.7, 3.87, 7.71], [-3.74, 7.18, 8.87], [1.7, 3.3, 10.97], [-4.75, 6.6, 12.15], [-3.52, 8.32, 12.15], [-1.62, 5.66, 13.33], [-4.56, 7.77, 15.42], [3.65, 5.11, 16.59], [0.61, 0.86, 16.59], [0.47, 4.17, 17.77], [-2.48, 6.27, 19.86], [-0.57, 3.62, 21.04], [0.65, 5.33, 21.04], [-5.9, 8.65, 22.25], [-0.01, 5.43, 24.24], [-6.37, 6.72, 26.19], [2.25, 4.04, 26.03], [-3.59, 6.35, 24.58], [-6.67, 4.77, 6.6], [-0.58, 8.12, 7.72], [-3.6, 3.87, 7.71], [-1.7, 1.22, 8.87], [-4.61, 3.3, 10.97], [1.56, 6.6, 12.15], [-1.48, 2.35, 12.15], [-3.66, 11.62, 13.33], [1.74, 7.77, 15.42], [-2.66, 5.11, 16.59], [-1.43, 6.82, 16.59], [-5.83, 4.17, 17.77], [3.83, 6.27, 19.86], [-2.61, 9.58, 21.04], [-5.65, 5.33, 21.04], [-3.79, 2.79, 22.25], [-2.92, 10.09, 24.42], [-0.68, 8.21, 25.96], [-2.04, 3.9, 26.2], [-0.85, 1.32, 24.58], [2.1, 6.85, 38.16], [2.08, 5.36, 36.2], [2.1, 6.86, 34.06], [2.08, 5.38, 31.96], [2.09, 6.87, 29.94], [2.11, 5.49, 27.83], [0.01, 8.34, 38.16], [-0.0, 6.85, 36.2], [0.01, 8.35, 34.06], [-0.0, 6.85, 31.94], [0.01, 8.37, 29.82], [0.06, 6.88, 27.81], [-2.13, 3.87, 38.16], [-2.15, 2.38, 36.2], [-2.14, 3.88, 34.06], [-2.15, 2.39, 31.98], [-2.13, 3.89, 29.86], [-2.08, 2.32, 27.9], [-0.02, 5.36, 38.16], [-0.03, 3.87, 36.2], [-0.02, 5.37, 34.06], [-0.02, 3.87, 31.96], [-0.0, 5.37, 29.87], [0.03, 3.97, 27.75], [-2.07, 9.83, 38.16], [-2.09, 8.34, 36.2], [-2.08, 9.84, 34.06], [-2.08, 8.36, 31.96], [-2.09, 9.81, 29.92], [-2.17, 8.34, 27.79], [-4.22, 5.36, 38.16], [-4.24, 3.87, 36.2], [-4.22, 5.37, 34.06], [-4.23, 3.89, 31.97], [-4.22, 5.34, 29.85], [-4.23, 3.87, 27.71], [-2.1, 6.85, 38.16], [-2.12, 5.36, 36.2], [-2.11, 6.86, 34.06], [-2.12, 5.37, 31.95], [-2.11, 6.87, 29.89], [-2.14, 5.46, 27.91], [-4.16, 11.32, 38.16], [-4.18, 9.84, 36.2], [-4.17, 11.33, 34.06], [-4.19, 9.83, 31.97], [-4.16, 11.35, 29.9], [-4.22, 9.79, 27.82], [-6.31, 6.85, 38.16], [-6.32, 5.36, 36.2], [-6.31, 6.86, 34.06], [-6.31, 5.35, 31.98], [-6.3, 6.85, 29.92], [-6.37, 5.21, 27.93], [-4.19, 8.34, 38.16], [-4.21, 6.85, 36.2], [-4.2, 8.35, 34.06], [-4.23, 6.87, 31.96], [-4.21, 8.33, 29.86], [-4.26, 6.85, 27.88], [-0.05, 2.38, 38.16], [-0.06, 0.89, 36.2], [-0.05, 2.38, 34.06], [-0.05, 0.92, 31.98], [-0.03, 2.41, 29.86], [-0.01, 0.91, 27.95], [2.07, 3.87, 38.16], [-6.3, 8.34, 36.2], [2.07, 3.88, 34.06], [-6.3, 8.36, 31.98], [2.09, 3.9, 29.88], [-6.3, 8.4, 27.77]], "largest_force_eV_per_A": 0.043}, "notes_on_the_results": {"warnings": ["The Fermi level has reached r²SCAN's own conduction band, whose carriers hold it back, so the barriers are less sure. The edges are read just behind the relaxed atoms.", "The joined cell has rearranged, moving an atom of Cs in CsS by 2.2 Å, and another search could end elsewhere.", "The crystals have begun to react or mix, and the values include that. These atoms have lost at least half of their shortest bonds to their own crystal, and are bonded to the other: 4 S of CsS (from S to V).", "The calculated cell of CsS differs in shape from its measured one by over 5%, so the fit and the strains may not be the real crystal's."]}, "run_times": ["structure search with the learned potential PET-MAD and D3 (112 atoms): 229 s on 16 vCPUs (AMD EPYC).", "r²SCAN+rVV10 potentials and edges of a bulk crystal in our DFT code (4 atoms): 5 s on 16 vCPUs (AMD EPYC).", "HSE06 band edges of a bulk crystal in our DFT code (4 atoms): 7 s on 16 vCPUs (AMD EPYC).", "r²SCAN+rVV10 relaxation of a slab in our DFT code, 3 runs (40 to 112 atoms): 13 to 324 s each on 16 vCPUs (AMD EPYC, Intel Xeon).", "r²SCAN+rVV10 single point of a slab in our DFT code, 3 runs (40 to 112 atoms): 25 to 333 s each on 16 vCPUs (AMD EPYC, Intel Xeon)."]}